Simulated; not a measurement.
{"formula": "NbIrTe4", "space_group": "Pmn2_1", "property": "one free layer's structure and bands, and the energy to peel it off the crystal", "method": {"name": "r²SCAN+rVV10", "program": "dft", "known_error": "In our tests its exfoliation energies lay within the wide scatter of measurements for three crystals and 35% under the one measurement for a fourth, and of gapless layers only graphene has been compared, whose work function it put 0.3 eV too low."}, "notes": ["The layer's values leave out spin–orbit coupling.", "The shortest contact between the crystal's layers is Te–Te.", "The layer was relaxed with about 14 Å of vacuum between its images, keeping its symmetry, and wasn't tested for distortions or unstable vibrations. Its cell is converged to about 0.3% by its stress, with any steps made between relaxations in fixed cells.", "The space group and the ground state are the bulk crystal's, as are the sizes of the errors in the later notes, though their warnings about the method hold for the layer too."], "structure": {"free_layer": {"layer_group_in_its_standard_setting": "p2_1/m11", "cell": {"a": 3.778, "b": 12.507, "gamma": 90.0}, "columns": ["element", "x", "y", "height_Å"], "atoms": [["Ir", 0.75, 0.3557, -0.033], ["Ir", 0.25, 0.6443, 0.033], ["Nb", 0.75, 0.8398, -0.107], ["Nb", 0.25, 0.1602, 0.107], ["Te", 0.25, 0.7844, -2.005], ["Te", 0.25, 0.3032, -1.848], ["Te", 0.75, 0.0436, -1.498], ["Te", 0.75, 0.5439, -1.346], ["Te", 0.25, 0.4561, 1.346], ["Te", 0.25, 0.9564, 1.498], ["Te", 0.75, 0.6968, 1.848], ["Te", 0.75, 0.2156, 2.005]], "relaxed_in": "r²SCAN+rVV10"}, "bulk_crystal": {"cell": {"a": 3.799, "b": 12.605, "c": 13.333}, "sites": [["Ir", "2a", 0, 0.0348, 0], ["Ir", "2a", 0, 0.2525, 0.4929], ["Nb", "2a", 0, 0.5549, 0.0047], ["Nb", "2a", 0, 0.7697, 0.4915], ["Te", "2a", 0, 0.0642, 0.3972], ["Te", "2a", 0, 0.1758, 0.8494], ["Te", "2a", 0, 0.3502, 0.1072], ["Te", "2a", 0, 0.391, 0.6468], ["Te", "2a", 0, 0.5655, 0.3916], ["Te", "2a", 0, 0.6946, 0.8563], ["Te", "2a", 0, 0.8466, 0.0949], ["Te", "2a", 0, 0.9135, 0.6365]], "relaxed_in": "r²SCAN+rVV10", "starting_structure": "a calculated one from the Materials Project"}}, "values": {"exfoliation_energy_meV_per_Å2": 23.5, "exfoliation_energy_meV_per_atom": 94, "layer_band_gap_eV": 0.0, "layer_work_function_eV": 4.65, "layer_magnetic_order": "none", "layer_thickness_between_outermost_nuclei_Å": 4.01, "layer_strain_when_freed_percent": {"least": -0.8, "greatest": -0.6}, "layer_spacing_in_the_crystal_Å": 6.67, "shortest_contact_between_layers_Å": 3.82}, "ground_state": {"method": "r²SCAN+rVV10", "program": "dft", "energy_above_hull_meV_per_atom": 0, "magnetic_order": "none"}, "notes_on_the_results": {"notes": ["The layer's bands touch or nearly do, so in this method any gap is under 0.05 eV."]}, "run_times": {"this_property": ["r²SCAN+rVV10 single point, 15 runs: from 14 s (12 atoms, 75 k-points, cell with vacuum) to 3.2 min (24 atoms, 375 k-points) on 16 vCPUs (AMD EPYC), summing to 27 min.", "r²SCAN+rVV10 relaxation in a fixed cell, 4 runs (12 atoms, 75 k-points, cell with vacuum, 6 steps): 24 to 33 s each on 16 vCPUs (AMD EPYC), summing to 1.9 min.", "r²SCAN+rVV10 single point with band energies, 2 runs (12 atoms, 75 k-points, cell with vacuum): 24 s (bands at 112 k-points) and 29 s (bands at 51 k-points) on 16 vCPUs (AMD EPYC).", "Together these used 7.9 vCPU-hours."]}}